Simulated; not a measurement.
{"formula": "Zr4Sn", "space_group": "Imma", "property": "optical response and colour of a metal", "method": {"name": "r²SCAN", "program": "dft", "known_error": "In our tests on 21 metals, its reflectance near 633 nm missed the measured one by 4 percentage points in the median, but by 19 to 28 in copper, TiN and AuAl₂, and in an earlier test by 38 in VN."}, "notes": ["The spectrum is that of independent particles, without local fields or spin–orbit coupling. The free electrons' damping isn't calculated, but taken as 0.1 eV. The transitions between bands are smeared by 0.1 eV, and their lifetimes, which would smooth peaks and dips, are left out.", "A reflectance is a flat surface's at normal incidence, and the colour is that of its mirror reflection in daylight. They and ε are means over polarisations. The film is free-standing and has that mean ε, and the sunlight is AM1.5G. The sphere is far smaller than the wavelength, and a value for a range is a mean over photon energy.", "The lowest plasmon is taken as the first energy at which ε₁ rises through zero with an ε₂ under 2, or under 5 if that zero is sharp. The strongest peak of energy loss can lie far higher. Over 8 eV ε₁ often grazes zero, so the plasmon can be many eV wide, and another zero could have counted. Its energy hasn't been tested against measurement."], "structure": {"cell": {"a": 4.937, "b": 6.092, "c": 14.836}, "sites": [["Zr", "4a", 0, 0, 0], ["Zr", "4e", 0, 0.25, 0.4015], ["Zr", "8h", 0, 0.005, 0.1979], ["Sn", "4e", 0, 0.25, 0.6105]], "relaxed_in": "r²SCAN", "starting_structure": "a calculated one from the Alexandria database"}, "values": {"unscreened_plasma_energy_of_free_electrons_eV": 2.09, "least_unscreened_plasma_energy_over_polarisations_eV": 1.59, "polarisation_of_plasmon_and_onset": "along a", "lowest_plasmon_eV": 16.47, "interband_onset_eV": null, "reflectance_percent": {"450 nm": 51, "550 nm": 53, "633 nm": 56, "650 nm": 56}, "permittivity_at_633_nm": {"ε1": -0.34, "ε2": 22}, "interband_ε2": {"0.5 eV": 100, "0.75 eV": 60, "1 eV": 45, "1.25 eV": 36, "1.5 eV": 27, "2 eV": 22, "3 eV": 17, "5 eV": 9.7}, "plasmonic_quality_−ε1/ε2_at_633_nm": 0.02, "colour_CIELAB": {"L*": 78, "a*": 3, "b*": 2, "C*": 4}, "sunlight_absorbed_by_an_opaque_piece_percent": 41, "daylight_through_a_10_nm_film_percent": 24, "width_of_hyperbolic_range_eV": 0.0, "absorption_of_a_small_sphere_in_water_um2_per_um3": {"400 to 700 nm": 14, "700 to 1350 nm": 4.8}, "mean_interband_ε2_from_800_to_2500_nm": 49}, "ground_state": {"method": "r²SCAN", "program": "dft", "energy_above_hull_meV_per_atom": 105, "magnetic_order": "none"}, "notes_on_the_results": {"notes": ["The free electrons' plasma energy is 2.09 eV (2.3 along a, 2.3 along b and 1.6 along c). The plasmon is given for light polarised along a, where the crystal conducts best. That polarisation's ε₁ first rises through zero at 2.37 eV, but with an ε₂ of 16 that is too damped to count as a plasmon. The lowest zero that is sharp, or has little loss, is the plasmon at 16.47 eV.", "For light polarised along a, the ε₂ of the transitions between bands is already over 1 at 0.3 eV, the lowest energy that is looked at, so no onset is given. A clear window, in which it stays under 1 just above the plasmon, is looked for only where the plasmon lies under 5 eV.", "At 633 nm, by axis, ε is −2.4 + 21i along a, 2.5 + 22i along b and −1.2 + 24i along c. Depending on the polarisation, it reflects 56% along a, 54% along b and 57% along c, a contrast of 4 points by the unrounded values.", "The absorption of a small sphere of it in water has no strong, clear peak between 0.5 and 5 eV, but rises to 54 μm² per μm³ by 5 eV. The sphere's plasmon needs ε₁ near −3.5 and a small ε₂.", "From 0.3 eV, the lowest energy that is looked at, to 1.18 eV, ε₁ is negative for one polarisation and positive for another, and that is the widest of several such stretches. But to count as hyperbolic it has to be larger in size than ε₂ in both, and no such range is 0.05 eV wide. Within that stretch it comes nearest at 0.68 eV, where ε is −20 + 67i along a, −26 + 69i along b and 22 + 66i along c."]}, "run_times": {"this_property": ["r²SCAN single point with independent-particle optics (10 atoms, 320 k-points, 160-point k-mesh for the optics, 167 bands, k·p interpolation between the k-points): 4.0 min on 4 vCPUs (Intel Xeon)."]}}